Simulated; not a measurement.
{"formula": "C16H10Br2O3", "space_group": "P-1", "property": "band gap", "method": {"name": "HSE06, without phonons or spin–orbit coupling, but for the values that name the coupling", "program": "dft", "known_error": ""}, "notes": ["Coordinates of k are in the reciprocal axes of the conventional cell."], "structure": {"cell": {"a": 8.013, "b": 8.916, "c": 11.33, "alpha": 76.31, "beta": 75.23, "gamma": 71.15}, "sites": [["C", "2i", 0.0473, 0.1793, 0.0189], ["C", "2i", 0.0235, 0.6396, 0.8369], ["C", "2i", 0.0877, 0.2248, 0.1152], ["C", "2i", 0.0749, 0.273, 0.6176], ["C", "2i", 0.1032, 0.7278, 0.0314], ["C", "2i", 0.1757, 0.0046, 0.5582], ["C", "2i", 0.1857, 0.1629, 0.5309], ["C", "2i", 0.1775, 0.5469, 0.8846], ["C", "2i", 0.2137, 0.5913, 0.9843], ["C", "2i", 0.2839, 0.8976, 0.4802], ["C", "2i", 0.3006, 0.215, 0.4253], ["C", "2i", 0.2938, 0.4124, 0.8259], ["C", "2i", 0.4051, 0.1073, 0.3473], ["C", "2i", 0.399, 0.9475, 0.3737], ["C", "2i", 0.4267, 0.8026, 0.2199], ["C", "2i", 0.4578, 0.3235, 0.8476], ["H", "2i", 0.0207, 0.7772, 0.3071], ["H", "2i", -0.0062, 0.6035, 0.7613], ["H", "2i", 0.0856, 0.9657, 0.6406], ["H", "2i", 0.134, 0.0724, 0.9822], ["H", "2i", 0.1348, 0.763, 0.1065], ["H", "2i", 0.2055, 0.1533, 0.153], ["H", "2i", 0.244, 0.3864, 0.7547], ["H", "2i", 0.3058, 0.3386, 0.4058], ["H", "2i", 0.3279, 0.5171, 0.0258], ["H", "2i", 0.518, 0.3442, 0.9155], ["O", "2i", 0.0859, 0.4077, 0.6105], ["O", "2i", 0.2715, 0.8722, 0.2127], ["O", "2i", 0.4907, 0.1588, 0.7018], ["Br", "2i", 0.2769, 0.6818, 0.5177], ["Br", "2i", 0.4388, 0.8245, 0.7968]], "relaxed_in": "r²SCAN+rVV10", "starting_structure": "a measured one from the Crystallography Open Database"}, "values": {"band_gap_eV": 3.4, "gap_type": "indirect, but nearly direct", "valence_top_at": "zone-boundary point k = (0.5, 0, 0)", "conduction_bottom_at": "zone-boundary point k = (0, 0.5, 0)", "least_direct_gap_eV": 3.42, "least_direct_gap_at": "zone-boundary point k = (0.5, 0, 0)", "band_gap_with_spin_orbit_eV": 3.4}, "ground_state": {"method": "r²SCAN+rVV10", "program": "dft", "energy_above_hull_meV_per_atom": 283, "band_gap_eV": 2.7, "magnetic_order": "none"}, "notes_on_the_results": {"notes": ["Spin–orbit coupling doesn't change the gap in r²SCAN on this structure, and so is taken not to change HSE06's.", "The remaining notes are on the crystal's structure and ground state.", "Its volume ends 6% smaller than in the measured structure from which it began. The calculation leaves out thermal and zero-point expansion."]}, "run_times": {"this_property": ["HSE06 single point with band energies (62 atoms, 12 k-points, bands at 8 k-points): 68 s on 32 vCPUs (Intel Xeon).", "r²SCAN single point, 2 runs (62 atoms): 16 s (18 k-points) and 17 s (60 k-points) on 16 vCPUs.", "r²SCAN single point with band energies, 2 runs (62 atoms, 18 k-points): 40 s (bands at 69 k-points) and 52 s (bands at 54 k-points) on 16 vCPUs (Intel Xeon).", "r²SCAN+SOC single point with band energies (62 atoms, 18 k-points, with a search for the band edges over many further k-points): 72 s on 16 vCPUs (Intel Xeon).", "Together these used 89 vCPU-minutes.", "Of these, the runs added for a study of the band edges with spin–orbit coupling (methods run: r²SCAN, r²SCAN+SOC) used 53 vCPU-minutes.", "A calculation may also rest on runs that weren't added for it."]}}